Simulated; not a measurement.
{"formula": "CdSe", "space_group": "P6_3/m", "property": "refractive index and optical absorption", "method": {"name": "r²SCAN+rVV10 by independent particles, moved to HSE06's gap, without excitons, local fields, phonons or spin–orbit coupling", "program": "dft", "known_error": "In our tests on 54 crystals with direct gaps over 1.2 eV, it missed the refractive index measured below the gap by 3% on average, while Abbe numbers were about a quarter too high, and absorption near the edge was often only half the measured."}, "notes": ["The onsets share the error of HSE06's gap. In our tests on 150 semiconductors to which it gave 1 to 4 eV, HSE06 missed the measured gap by 0.3 eV on average, and was up to about 1 eV too narrow in ionic ones.", "The remaining notes are on the crystal's structure and ground state.", "The gap in r²SCAN+rVV10 is typically 20 to 30% too narrow, by our tests."], "caution": "Some of these results are doubtful; see the notes after them.", "structure": {"cell": {"a": 10.439, "c": 4.421}, "sites": [["Cd", "6h", 0.0764, 0.4142, 0.25], ["Se", "6h", 0.0858, 0.6795, 0.25]], "relaxed_in": "r²SCAN+rVV10", "starting_structure": "a calculated one from the Alexandria database"}, "values": {"refractive_index_at_long_wavelengths": 2.26, "electronic_permittivity": 5.12, "refractive_index_at_589_nm": 2.58, "refractive_index_at_589_nm_by_polarisation": {"across c": 2.59, "along c": 2.57}, "birefringence_at_long_wavelengths": 0.047, "birefringence_at_589_nm": 0.021, "abbe_number": null, "onset_of_direct_absorption_at_1_per_μm_eV": 1.88, "onset_above_band_gap_eV": 0.08, "onset_of_direct_absorption_at_10_per_μm_eV": 2.86, "direct_absorption_at_589_nm_per_μm": 3.7, "efficiency_of_an_ideal_solar_cell_0.5_μm_thick_by_direct_absorption_percent": 24.0}, "measured": ["Measured on CdSe (wurtzite, P63mc): electronic permittivity 6.1 (directional average).", "Measured on CdSe (P63mc): electronic permittivity 5.8 (optical dielectric constant).", "Measured on CdSe (wurtzite, P63mc): electronic permittivity 6.1 (averaged).", "Measured on CdSe (P63mc): refractive index 2.42 (wavelengths above 8 um).", "Measured on CdSe (hexagonal, P63mc): refractive index 2.4682 (single crystal, at 2000 nm, in the basal plane, 298 K).", "Measured on CdSe (P63mc): refractive index 2.54 (at 1150 nm, along c).", "Measured on CdSe (P63mc): refractive index 2.6 (300 K, near the band gap, on its long-wavelength side).", "Measured on CdSe (P63mc): refractive index 2.55 (at 1000 nm, in the basal plane).", "Measured on CdSe (hexagonal, P63mc): refractive index 2.5696 (single crystal, at 1000 nm, along c, 298 K).", "Measured on CdSe (P63mc): refractive index 2.5 (300 K).", "Measured on CdSe (P63mc): refractive index 2.54 (single crystal, at 1060 nm, in the basal plane, 293 K).", "Measured on CdSe (hexagonal, 6mm, P63mc): refractive index 2.452 (single crystal, at 10000 nm, along c).", "Measured on CdSe (P63mc): size of the birefringence 0.019 (single crystal, positive (ne > no)).", "Measured on CdSe (P63mc): size of the birefringence 0.0195 (single crystal, at 2600 nm)."], "ground_state": {"method": "r²SCAN+rVV10", "program": "dft", "energy_above_hull_meV_per_atom": 130, "magnetic_order": "none"}, "notes_on_the_results": {"notes": ["Every transition is moved up by 0.51 eV, which makes the least direct gap 1.80 eV, as in HSE06. That is also its band gap.", "The transition across r²SCAN+rVV10's least direct gap, at Γ, is allowed: its Kane energy 2|p|²/m is 3.14 eV, as a mean over polarisations (0.00 across c and 9.4 along c).", "Some polarisation reaches 1 per μm at 1.81 eV, and at 2.04 eV all of them do, a spread of 0.22 eV. By axis, it is first reached at 2.04 eV across c and 1.81 eV along c.", "Up to 9 eV, the mean ε₂, smoothed by 0.1 eV, has peaks of 7.5 at 5.6 eV and 6.2 at 7.2 eV.", "Light of 589 nm lies above the direct gap, so the index there is the real part of a complex one, which we haven't tested and which can change fast with the wavelength. The mean index rises by 0.0044 from 656 to 486 nm, for an Abbe number of 354.8, which doesn't count, since the crystal absorbs at or near those wavelengths.", "Sunlight (AM1.5G) offers 19.6 mA/cm² above the band gap of 1.80 eV, of which a film 500 nm thick on a mirror, with no reflection at its front, absorbs 17.4. With only the radiative loss of a perfect absorber with that gap, a film's efficiency would be 24.0%.", "Spin–orbit coupling, which is left out, narrows the band gap by 0.07 eV, and may move the onsets by as much.", "The remaining notes are on the crystal's structure and ground state.", "The crystal lies 130 meV per atom above another structure of this formula, a measured one (COD 9016056) in space group P6_3mc."]}, "run_times": {"this_property": ["HSE06 single point with band energies (12 atoms, 54 k-points, bands at 1 k-point): 33 s on 16 vCPUs (AMD EPYC).", "r²SCAN+rVV10 single point with independent-particle optics (12 atoms, 63 k-points, 180 bands, k·p interpolation between the k-points): 48 s on 4 vCPUs (AMD EPYC).", "r²SCAN+rVV10 single point with independent-particle optics (12 atoms, 63 k-points, 1 k-point for the optics, 21 empty bands): 22 s on 4 vCPUs (AMD EPYC).", "Together these used 13 vCPU-minutes."]}}